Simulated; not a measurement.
{"formula": "LaAs2", "space_group": "P2_1/c", "property": "relaxed structure and formation energy", "method": {"name": "r²SCAN+rVV10", "program": "dft", "known_error": "On compounds with a large volume per atom in our tests, it missed measured formation enthalpies by 0.06 eV per atom and volumes by 1.7% on average. Its competing phases and elements may have used any of our builds. Put on one zero, their energies agreed within 0.13 meV per atom in nine of ten, but about one magnetic run in fifty ended in another state."}, "notes": ["A learned potential took the relaxation's first steps, and DFT finished it. No distortion of lower symmetry was looked for, except any that an order of spins or orbitals brings, so the crystal may be unstable against one.", "The hull is built from a list of measured and predicted phases of these elements, in the same method. Most of those were relaxed by a learned potential and then loosely by DFT, which in a few left the potential's cell as it was.", "A label such as As1 counts that element's sites, in the structure's order.", "The formation energy is relative to double hcp La and grey As."], "caution": "Some of these results are doubtful; see the notes after them.", "structure": {"cell": {"a": 4.24, "b": 6.935, "c": 10.683, "beta": 106.6}, "sites": [["La", "4e", 0.0877, 0.1847, 0.361], ["As", "4e", 0.284, 0.6228, 0.4506], ["As", "4e", 0.4649, 0.15, 0.6704]], "relaxed_in": "r²SCAN+rVV10", "before_relaxation": {"source": "a calculated one from the Materials Project", "space_group": "P2_1/c", "cell": {"a": 4.26, "b": 6.982, "c": 10.727, "beta": 106.65}, "sites": [["La", "4e", 0.0884, 0.186, 0.3604], ["As", "4e", 0.2846, 0.6231, 0.4512], ["As", "4e", 0.4665, 0.1496, 0.6696]]}}, "values": {"formation_energy_eV_per_atom": -1.253, "energy_above_hull_meV_per_atom": 0, "cohesive_energy_eV_per_atom": 4.7, "band_gap_eV": 0.29, "gap_is_direct": false, "least_direct_gap_eV": 0.94, "density_g_per_cm3": 6.37, "volume_Å3_per_atom": 25.08, "magnetic_order": "none", "dimensions_of_bonding": 3, "is_polar": false, "nearest_neighbours_Å": {"As–As": 2.46, "La–As": 3.06}, "neighbours": {"La": "9 As at 3.06 to 3.28 Å [1 more As at 4.04 Å]", "As1": "2 As at 2.46 and 2.50 Å (106° apart) and 4 La at 3.14 to 3.28 Å", "As2": "1 As at 2.46 Å and 5 La at 3.06 to 3.25 Å"}, "lowest_mixture_of_other_formulas": [{"formula": "LaAs", "space_group": "Fm-3m", "share_of_atoms": 0.667, "formation_energy_eV_per_atom": -1.834, "structure_is_from": "the Materials Project"}, {"formula": "As", "share_of_atoms": 0.333}], "energy_above_that_mixture_meV_per_atom": -30}, "measured": ["Measured on LaAs2 (high-temperature LaAs2 type (above 750 C), C2/c): density 6.389 g/cm³ (B2/b setting, gamma = 135.16 deg, X-ray diffraction).", "Measured on LaAs2 (Cc): volume 24.90 Å³/atom (295 K, diffraction)."], "notes_on_the_results": {"notes": ["With a gap as narrow as this crystal's, r²SCAN+rVV10 can put the wrong valley lowest, as it does in Ge.", "Through its 9 As, La shares faces with 4 La, edges with 8 La, and corners with 4 La.", "Another structure of this formula, a measured one (COD 2010610) in space group Cc, lies 1 meV per atom above the crystal, which counts as a tie, and has nearly the same volume.", "The relaxed crystal is itself among the listed phases, one from the Materials Project, and the Materials Project or the COD lists a sample in its space group.", "No moments survive from a start with parallel spins.", "The band gap is indirect, from the zone-boundary point k = (0.5, 0, 0) to the zone-boundary point k = (0, 0.5, 0.5). The least direct gap lies at a point near k = (0.45, 0, −0.81). Here k is in the reciprocal axes of the conventional cell.", "In r²SCAN+rVV10, a gap as narrow as this crystal's is often half the real one, or less."]}, "run_times": {"relaxation_and_ground_state": ["r²SCAN+rVV10 single point (12 atoms, 36 k-points, spin-polarised): 16 s on 4 vCPUs (AMD EPYC).", "r²SCAN+rVV10 single point, 2 runs (12 atoms): 9 s (160 k-points) and 10 s (126 k-points) on 16 vCPUs (AMD EPYC).", "r²SCAN+rVV10 relaxation (12 atoms, 60 k-points, 6 steps): 12 s on 16 vCPUs (AMD EPYC).", "r²SCAN+rVV10 single point with band energies, 2 runs (12 atoms, 72 k-points): 11 s (bands at 47 k-points) and 15 s (bands at 157 k-points) on 16 vCPUs (AMD EPYC).", "r²SCAN+rVV10 single point with band energies (12 atoms, 72 k-points, bands at 10 k-points): 16 s on 4 vCPUs (AMD EPYC).", "Together these used 17 vCPU-minutes."]}}